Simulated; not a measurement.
{"formula": "Cu2OCl2", "space_group": "Fddd", "property": "phonon spectrum", "method": {"name": "harmonic phonons by finite displacements in r²SCAN", "program": "The DFT code for the forces and phonopy 4.13 for the interpolation, with our own scripts for the force constants and sums", "known_error": "In our tests of r²SCAN on magnetic insulators, mostly with a U, the highest optical frequency at Γ, without any longitudinal shift, was typically 1% from the measured one and at worst 35% (17 crystals), and the entropy, which lacks the spins' part, up to 22% too low (4)."}, "notes": ["The force constants are from frozen waves at 5 distinct wavevectors, on a superlattice that is at least 12 Å across.", "Its magnetic state has less symmetry than its space group, as has any distortion that comes with it, which can split modes, and where it makes two kinds of one named point, the softer is listed.", "The LO–TO splitting is from Born charges and ε∞ found by perturbation theory with PBEsol+U, on the crystal as relaxed in PBEsol+U, with a U of 7 eV on Cu, so the longitudinal modes and the highest frequency are less sure than the rest.", "The optical frequencies at Γ are without the shift of the longitudinal modes.", "The sums over the modes are given whether or not the crystal survives to each temperature, and leave out anharmonicity, thermal expansion and the spins' part.", "An instability between the calculated wavevectors could be missed, as could a weak one to a uniform strain.", "The Debye temperature is that of a Debye spectrum with the same mean frequency, and can lie far from the usual one, which rests on the sound waves.", "The dispersion's lines are in the reciprocal axes of the conventional cell, and run from Γ up to the wave that doubles the primitive cell. A point with * is interpolated, which is least sure for the lowest branches, and can make a real mode imaginary. At ζ = 0 the longitudinal modes have their shift for that direction.", "Wavevectors q are in the reciprocal axes of the conventional cell.", "The remaining notes are on the crystal's structure and ground state.", "r²SCAN can choose the wrong magnetic order, or give one to a crystal that really has none."], "caution": "The crystal's structure or ground state is in some doubt; see the notes after the results.", "structure": {"origin_choice": 2, "cell": {"a": 7.67, "b": 9.472, "c": 9.712}, "sites": [["Cu", "16c", 0, 0, 0], ["O", "8a", 0.125, 0.125, 0.125], ["Cl", "16g", 0.125, 0.125, 0.4223]], "relaxed_in": "r²SCAN", "starting_structure": "a measured one from the Crystallography Open Database"}, "values": {"has_imaginary_modes": false, "highest_frequency_cm-1": 577, "optical_frequencies_at_gamma_cm-1": [57, 88, 94, 110, 116, 117, 131, 136, 146, 186, 189, 193, 200, 200, 233, 251, 284, 290, 308, 328, 328, 399, 461, 467, 505, 532, 561], "highest_longitudinal_frequency_at_gamma_cm-1": 577, "frequencies_at_zone_boundary_cm-1": {"q = (1/2, 1/2, 1/2)": [32, 52, 54, 91, 100, 101, 113, 117, 118, 119, 136, 139, 182, 187, 190, 198, 232, 234, 244, 277, 286, 307, 317, 335, 421, 455, 481, 519, 527, 550], "q = (0, 0, 1)": [35, 36, 47, 47, 102, 103, 112, 113, 117, 120, 142, 143, 168, 171, 202, 203, 221, 225, 260, 264, 284, 288, 340, 342, 432, 438, 494, 506, 542, 549], "q = (0, 1, 0)": [67, 68, 80, 81, 95, 96, 114, 116, 127, 128, 137, 138, 168, 171, 221, 225, 232, 234, 239, 241, 308, 313, 314, 317, 430, 435, 507, 518, 531, 538], "q = (1, 0, 0)": [79, 80, 81, 83, 94, 96, 112, 112, 115, 116, 136, 137, 166, 173, 221, 226, 235, 235, 246, 246, 308, 309, 309, 315, 445, 450, 486, 501, 534, 538]}, "dispersion_cm-1": {"(ζ, 0, 0)": {"ζ = 0": [0, 0, 0, 61, 87, 94, 116, 116, 117, 131, 136, 146, 186, 189, 193, 200, 200, 233, 251, 290, 302, 309, 328, 328, 399, 461, 485, 505, 532, 561], "ζ = 1/2*": [37, 61, 66, 82, 93, 97, 110, 112, 120, 123, 129, 143, 170, 192, 197, 209, 211, 238, 255, 283, 296, 302, 322, 323, 419, 472, 472, 506, 528, 553], "ζ = 1": [79, 80, 81, 83, 94, 96, 112, 112, 115, 116, 136, 137, 166, 173, 221, 226, 235, 235, 246, 246, 308, 309, 309, 315, 445, 450, 486, 501, 534, 538]}, "(0, ζ, 0)": {"ζ = 0": [0, 0, 0, 57, 88, 94, 110, 117, 117, 131, 136, 146, 186, 189, 193, 200, 200, 233, 251, 285, 306, 309, 328, 328, 399, 461, 467, 505, 555, 561], "ζ = 1/2*": [31, 49, 74, 80, 92, 100, 107, 114, 114, 121, 137, 148, 169, 192, 200, 200, 213, 238, 249, 285, 293, 308, 322, 324, 410, 456, 478, 515, 543, 553], "ζ = 1": [67, 68, 80, 81, 95, 96, 114, 116, 127, 128, 137, 138, 168, 171, 221, 225, 232, 234, 239, 241, 308, 313, 314, 317, 430, 435, 507, 518, 531, 538]}, "(0, 0, ζ)": {"ζ = 0": [0, 0, 0, 57, 87, 95, 110, 116, 117, 131, 136, 146, 186, 189, 193, 200, 207, 233, 251, 285, 290, 309, 328, 335, 399, 461, 467, 505, 532, 577], "ζ = 1/2*": [22, 25, 47, 68, 71, 102, 102, 110, 131, 135, 136, 138, 178, 181, 195, 204, 215, 230, 246, 284, 289, 293, 333, 340, 411, 457, 475, 518, 524, 568], "ζ = 1": [35, 36, 47, 47, 102, 103, 112, 113, 117, 120, 142, 143, 168, 171, 202, 203, 221, 225, 260, 264, 284, 288, 340, 342, 432, 438, 494, 506, 542, 549]}}, "density_of_states": {"bin_width_cm-1": 40, "percent_of_modes": [2, 9, 18, 11, 8, 11, 6, 9, 5, 0, 3, 4, 5, 7, 0]}, "mean_frequency_cm-1": 237, "mean_frequency_by_element_cm-1": {"Cu": 187, "O": 452, "Cl": 180}, "debye_temperature_of_the_mean_frequency_K": 455, "widest_gap_cm-1": 57, "branch_groups": [{"branches": 12, "range_cm-1": [0, 148], "kinetic_energy_percent": {"Cu": 50, "Cl": 48}}, {"branches": 12, "range_cm-1": [162, 342], "kinetic_energy_percent": {"Cl": 51, "Cu": 45}}, {"branches": 6, "range_cm-1": [399, 577], "kinetic_energy_percent": {"O": 88}}], "zero_point_energy_meV_per_atom": 44.1, "vibrational_free_energy_meV_per_atom": {"50 K": 44, "100 K": 40, "200 K": 24, "298 K": -1, "600 K": -119, "1000 K": -334}, "vibrational_entropy_J_per_K_mol_atoms": {"50 K": 3.3, "100 K": 9.6, "200 K": 20.7, "298 K": 28.9, "600 K": 45.1, "1000 K": 57.5}, "isochoric_heat_capacity_J_per_K_mol_atoms": {"50 K": 6.0, "100 K": 12.5, "200 K": 19.1, "298 K": 21.8, "600 K": 24.0, "1000 K": 24.6}, "isochoric_specific_heat_at_298_K_J_per_g_K": 0.509, "mean_on_site_force_constant_N_per_m": {"Cu": 176, "O": 206, "Cl": 86}, "rms_displacement_along_one_axis_at_298_K_Å": {"Cu": 0.111, "O": 0.108, "Cl": 0.144}, "rms_displacement_along_one_axis_at_0_K_Å": {"Cu": 0.046, "O": 0.056, "Cl": 0.061}, "rms_displacement_by_axis_at_298_K_Å": {"Cu": {"a": 0.122, "b": 0.106, "c": 0.103}, "O": {"a": 0.119, "b": 0.102, "c": 0.101}, "Cl": {"a": 0.17, "b": 0.147, "c": 0.11}}}, "measured": ["Measured: heat capacity 116.8 J/(mol K) (298 K).", "Measured: heat capacity 23.35 J/(K·mol of atoms) (298 K).", "Measured: standard entropy 154.3 J/(mol K), or 30.86 J/(K·mol of atoms) (298 K).", "Measured: standard entropy 154.3 J/(mol K) (298 K).", "Measured: standard entropy 154.3 J/(mol K), or 30.87 J/(K·mol of atoms) (298 K)."], "ground_state": {"method": "r²SCAN", "program": "dft", "energy_above_hull_meV_per_atom": 5, "magnetic_order": "antiferromagnetic"}, "notes_on_the_results": {"notes": ["The zone's boundary is listed only where a wave doubles the cell. The softest mode there has 64% of its kinetic energy on Cu, 26% on Cl and 10% on O.", "The forces are those of its calculated antiferromagnetic order at 0 K.", "The remaining notes are on the crystal's structure and ground state.", "Without a U, the gap in r²SCAN of a compound with moments on an open d shell can be several times too narrow."]}, "run_times": {"this_property": ["r²SCAN single point, 75 runs (spin-polarised): from 14 s (20 atoms, 64 k-points) to 49 s (40 atoms, 32 k-points) on 16 vCPUs, summing to 41 min.", "PBEsol+U single point, 5 runs (20 atoms, spin-polarised): from 11 s (3×3×3 k-mesh, light settings) to 31 s (108 k-points) on 4 vCPUs (AMD EPYC), summing to 87 s.", "PBEsol+U search for the lowest filling of the orbitals, 2 runs (20 atoms, 8 k-points, spin-polarised, light settings): 8 to 12 s each on 4 vCPUs (AMD EPYC).", "PBEsol+U relaxation (20 atoms, 32 k-points, spin-polarised, 6 steps): 13 s on 16 vCPUs (AMD EPYC).", "PBEsol+U single point with band energies, 2 runs (20 atoms, 108 k-points, spin-polarised): 15 s (bands at 4 k-points) and 28 s (bands at 45 k-points) on 16 vCPUs (AMD EPYC).", "PBEsol+U DFPT permittivity and Born charges with their ground state (20 atoms, 64 k-points, further k-points of its own for the field's response, spin-polarised): 45 s on 16 vCPUs (AMD EPYC).", "phonopy, phonon spectrum and thermal properties from given force constants (10 atoms): 3 s on 4 vCPUs (AMD EPYC).", "phonopy, phonon density of states from given force constants (10 atoms): 2 s on 4 vCPUs (AMD EPYC).", "phonopy, phonon dispersion from given force constants (10 atoms): 1 s on 4 vCPUs (AMD EPYC).", "Together these used 12 vCPU-hours."]}}